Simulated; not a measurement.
{"formula": "Ba2Sn3Ge", "space_group": "Pmm2", "property": "orbital make-up of the electronic states", "method": {"name": "r²SCAN, with Löwdin's projections of the states", "program": "our DFT code", "known_error": "In our tests on 61 crystals, our DFT code and VASP agreed within 0.05 eV on a centre and 1 point on a share nine times in ten, but another choice of orbitals often changes a share by 10 to 60% of itself, and typically moves a centre by 0.1 eV, or by 0.3 for an early metal's d and 0.7 for a metal's p."}, "notes": ["Our DFT code projects the states on free atoms' orbitals, made orthogonal by Löwdin's method, and our own script averages over energy, so counts and shares are approximate.", "A shell's centre is the mean energy of the middle 80% of its filled states, over all its element's atoms, and its marks are the means around their 10% and 90% points. Its count includes its share of the bonds, so a formally empty shell has one too.", "Energies are from the Fermi level, and states are counted down to −17 eV. A shell may have gaps between its marks, so its centre is a mean and needn't be a level. Weight in a distant band can pull a mark far out, and the centre too.", "Densities of states are of both spins, and are converged to about 5%, except beside narrow peaks and in dips. Those at the Fermi level are averaged over about 0.1 eV, so beside a steep edge they take in its tail.", "The rest of the states lies in shells that aren't named, such as most elements' outer s, or in no orbital, as between the atoms. Most metals' empty p shells aren't projected on, so their neighbours' counts and shares take in part of that weight.", "The empty d shell of Ba is projected on for the shares, and not for the counts.", "The d shell of Ba is wide enough to take in part of the neighbours' states, so its weight at the Fermi level can be too high.", "These states are calculated without spin–orbit coupling, which would split Ba 5p and Sn 5p."], "values": {"filled_shells": {"Ba 5p": {"electrons_per_atom": 6.0, "centre_eV": -13.93, "lower_mark_eV": -14.1, "upper_mark_eV": -13.7}, "Sn 5s": {"electrons_per_atom": 1.5, "centre_eV": -7.22, "lower_mark_eV": -9.5, "upper_mark_eV": -2.5}, "Sn 5p": {"electrons_per_atom": 3.1, "centre_eV": -2.4, "lower_mark_eV": -7.2, "upper_mark_eV": -0.5}, "Ge 4s": {"electrons_per_atom": 1.6, "centre_eV": -8.25, "lower_mark_eV": -9.9, "upper_mark_eV": -2.8}, "Ge 4p": {"electrons_per_atom": 3.2, "centre_eV": -2.5, "lower_mark_eV": -6.9, "upper_mark_eV": -0.6}}, "states_at_the_fermi_level_per_eV_per_atom": 0.44, "mean_states_per_eV_per_atom_in_ranges_from_the_fermi_level": {"−1.5 to 0 eV": 0.61, "−0.3 to 0 eV": 0.52, "0 to 0.3 eV": 0.38, "0 to 1.5 eV": 0.47}, "shares_at_the_fermi_level_percent": {"Sn 5p": 40, "Ba 5d": 28, "Ge 4p": 13, "Sn 5s": 10, "Ge 4s": 4, "the rest": 4}, "states_at_the_fermi_level_per_eV_per_atom_of_its_element": {"Ba 5d": 0.37, "Sn 5s": 0.089, "Sn 5p": 0.35, "Ge 4s": 0.1, "Ge 4p": 0.35}}, "structure": {"cell": {"a": 4.647, "b": 4.975, "c": 8.953}, "sites": [["Ba", "1a", 0, 0, 0], ["Ba", "1c", 0.5, 0, 0.4809], ["Sn", "1b", 0, 0.5, 0.313], ["Sn", "1b", 0, 0.5, 0.6503], ["Sn", "1d", 0.5, 0.5, 0.8384], ["Ge", "1d", 0.5, 0.5, 0.1486]], "relaxed_in": "r²SCAN", "starting_structure": "a calculated one from the Alexandria database"}, "ground_state": {"method": "r²SCAN", "program": "our DFT code", "energy_above_hull_meV_per_atom": 103, "magnetic_order": "none"}, "notes_on_the_results": {"notes": ["Within 1.5 eV of the Fermi level the density of states, per eV and atom and averaged over about 0.1 eV, is highest (0.80) at the lower end of that range. Within 1.5 eV of the Fermi level it is lowest (0.37) at +0.25 eV."]}, "run_times": {"this_property": ["Our DFT code, r²SCAN single point with density of states, 2 runs (6 atoms, 224 k-points, 1,456-point k-mesh for the density of states): 37 to 40 s each on 16 vCPUs (AMD EPYC).", "Of these, the runs added for the analysis of the shells (methods run: r²SCAN) used 11 vCPU-minutes.", "Of these, the runs added for the analysis of the Fermi level (methods run: r²SCAN) used 9.9 vCPU-minutes.", "A calculation may also rest on runs that weren't added for it."]}}